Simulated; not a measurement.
{"film": "amorphous In–Ga–Zn oxide (In:Ga:Zn = 4:1:1)", "defect": "an oxygen vacancy", "method": "Plane-wave PAW DFT in VASP 6.6.1, with the potentials In_d, Ga_d_GW, Zn, O and H, at 450 eV, in a periodic amorphous cell of about 72 metal atoms, made self-consistent at the one k-point (¼, ¼, ¼). Each run begins with a rough one in PBEsol, which in a charged cell gives a BRMIX warning, as it starts from neutral atoms. Every run is a single point at a structure that r²SCAN relaxed in our DFT code, in a cell that a learned potential had quenched. A defect's structure is a minimum from a search about one site. It needn't be the lowest there, nor its charge the stable one. The cell has one defect for about 100 O, and a uniform background cancels any charge. Its O are matched to the perfect film's by the least movement, which also names any vacant site, and a distance from the defect is from the nearest of that site and its H. r²SCAN and LAK are meta-GGAs, and HSE06 is a screened hybrid. A hyperfine coupling, as ESR or ENDOR sees it, is between the cell's one unpaired electron and a nucleus, with the atoms at rest, scalar relativity and no spin–orbit coupling. It has an isotropic (Fermi contact) part and a dipolar one, and its principal values include both. The core's polarisation is included for O, and left out for the metals. The nuclear g-factors are 5.586 for ¹H, −0.758 for ¹⁷O, 1.231 for ¹¹⁵In, 1.344 for ⁶⁹Ga and 0.350 for ⁶⁷Zn, from PySCF's table. An atom's spin is that within its own sphere, so the atoms' spins add up to less than one, and H's small sphere holds only about 37% of a neutral H atom's. The spread is the share of the atoms over which the spin lies, by the participation ratio of their spins' sizes. The pattern's standard deviation is that in field of all the ESR lines together, resolved splittings included, from the couplings of all the cell's In, Ga and H, taken as those isotopes, over all directions, at a g of 2 and in a much greater field. It isn't one line's width, and where one nucleus gives most of it, ESR may see separate lines. In, Ga and Zn count as bonded to O within 2.65, 2.35 and 2.5 Å, and to H within 2.45, 2.2 and 2.25, and H to O within 1.3.", "film's_making": "The film is modelled by 7 cubic, periodic and stoichiometric cells of 174 atoms, with no surface and no hydrogen of their own. A learned potential cooled each from a melt, at 10 K/ps from 1,900 to 700 K, at no pressure. 1 more of this film's cells was dropped for beginning to crystallise. r²SCAN relaxed the cells to zero pressure, though a cube keeps a shear stress of about 1 GPa, and aged them: it put a vacancy (neutral, and +2) or a proton at each O, or a hydride beside each metal atom, relaxed, undid that and relaxed again, and kept any form that was over 0.04 eV lower with no O–O or metal–metal bond. A wider search can still find lower ones. A sputtered or ALD film isn't made so, and its structure may differ.", "known_errors": "Such a form is almost never the stable one, and many sites have none. Of about 2,100, 99% lay over the mean of the two neighbouring charges in HSE06, and a neutral H atom by 1.7 to 3.2 eV. In eight small radicals in r²SCAN, each element's largest principal values were on average within 3% of those of PySCF with all electrons. In another, whose spin lies in a p orbital of O, r²SCAN's isotropic part there was 50% too large, and HSE06's 4%. At a Zn with spin in its d shell, the core's term that is left out can exceed the isotropic coupling. In six defects' cells in r²SCAN, four k-points moved the largest isotropic coupling by at most 3%, though in three the gap closed, so a larger cell, which wasn't tried, might not hold the electron so. LAK's and HSE06's values are at r²SCAN's structure, and would differ at their own. No second code has repeated a film.", "lab_check": "Against the largest principal values at ten nuclei, of interstitial Zn in ZnSe, H in CaF₂, muonium in MgO and the radicals ZnH, GaO and InO, HSE06's median miss was 5%, with eight within 30%, which passes our bars of 15% and three quarters. r²SCAN's was 5%, and LAK's 6%. But the only Ga and In among them, in GaO and InO, were 46 and 68% too small in HSE06, 30 and 44% in r²SCAN, and 10 and 12% in LAK. We found no measured coupling of a vacancy, or in a film.", "series": "Hyperfine couplings: oxygen vacancies in amorphous In–Ga–Zn oxide (In:Ga:Zn = 4:1:1)", "cell": {"name": "cell 6, site 173", "atoms_with_no_defect": "In48 Ga12 Zn12 O102", "side_Å": 13.17, "film's_density_g/cm³": 6.37}, "charge": "+1", "metals_about_the_vacant_site_in_the_perfect_film": "In2Ga", "atoms_within_4_Å_of_the_defect_or_described_below,_by_their_numbers_in_this_cell,_xyz_in_Å": "the vacant site: 0.00 0.00 0.00; In 29: 0.65 -0.72 1.18; Ga 51: 0.47 -0.34 -2.49; O 114: 1.13 1.30 -2.00; In 42: 0.05 2.58 -0.82; O 100: -1.36 -0.43 -2.54; O 152: 1.53 2.42 0.69; O 104: 2.80 -0.93 1.01; O 96: -1.96 2.09 -1.32; O 79: 1.88 -1.44 -2.11; O 166: 0.52 0.07 3.14; O 126: 0.38 -2.76 1.59; Zn 70: 2.94 1.11 0.67; O 128: -2.94 0.02 1.72; O 97: -2.14 -3.23 -0.12; O 99: -1.66 2.47 2.53; In 35: 4.84 -1.14 0.15; Zn 62: 2.29 4.16 0.82; In 37: 2.08 2.13 -3.70", "about_this_form": ["The perfect film here is a lower form of the cell, to which the search for this defect led."], "electrons": "one more than O²⁻, OH⁻, H⁻ and H₂ need", "spin's_spread": {"r²SCAN": 0.023, "LAK": 0.023, "HSE06": 0.019}, "atom_with_the_most_spin_in_its_sphere": {"r²SCAN": "In 29", "LAK": "In 29", "HSE06": "In 29"}, "nuclei,_which_are_any_H_and_the_atoms_with_the_most_spin_or_contact_density": [{"nucleus": "¹¹⁵In of atom 29", "neighbours": "O at 2.10, 2.12 and 2.17 Å; nearest metal Zn at 2.98 Å", "from_the_defect_Å": 1.53, "in_the_perfect_film": "O at 2.04, 2.16, 2.19, 2.25, 2.30 and 2.54 Å; nearest metal Ga at 3.19 Å", "moved_from_there_Å": 1.5, "spin_in_s,_p_and_d": {"r²SCAN": "0.198 0.108 -0.006", "LAK": "0.207 0.108 -0.011", "HSE06": "0.227 0.105 -0.002"}, "isotropic_coupling_MHz": {"r²SCAN": 6206, "LAK": 6452, "HSE06": 6449}, "principal_values_MHz": {"r²SCAN": [6100, 6102, 6418], "LAK": [6341, 6343, 6672], "HSE06": [6338, 6340, 6669]}}, {"nucleus": "¹⁷O of atom 104", "neighbours_(and_how_many_O_each_metal_has)": "Zn at 2.05 Å (4 O), Zn at 2.08 Å (4 O), In at 2.17 Å (3 O), In at 2.22 Å (6 O)", "from_the_defect_Å": 3.12, "in_the_perfect_film": "Zn at 1.90 Å (4 O), Zn at 1.91 Å (4 O), In at 2.07 Å (6 O)", "moved_from_there_Å": 0.31, "spin_in_s,_p_and_d": {"r²SCAN": "0.005 0.059 0.000", "LAK": "0.006 0.061 0.000", "HSE06": "0.006 0.058 0.000"}, "isotropic_coupling_MHz": {"r²SCAN": -47.8, "LAK": -49.1, "HSE06": -51.7}, "principal_values_MHz": {"r²SCAN": [-35.9, -36.4, -71.2], "LAK": [-37.9, -38.3, -71.2], "HSE06": [-39.5, -40.1, -75.4]}}, {"nucleus": "¹⁷O of atom 126", "neighbours_(and_how_many_O_each_metal_has)": "Ga at 1.83 Å (4 O), In at 2.10 Å (3 O), In at 2.32 Å (5 O)", "from_the_defect_Å": 3.21, "in_the_perfect_film": "Ga at 1.83 Å (4 O), Zn at 2.03 Å (4 O), In at 2.16 Å (6 O), In at 2.44 Å (5 O)", "moved_from_there_Å": 0.24, "spin_in_s,_p_and_d": {"r²SCAN": "0.005 0.056 0.000", "LAK": "0.005 0.059 0.000", "HSE06": "0.005 0.055 0.000"}, "isotropic_coupling_MHz": {"r²SCAN": -40.3, "LAK": -43.3, "HSE06": -41.7}, "principal_values_MHz": {"r²SCAN": [-29.2, -29.4, -62.4], "LAK": [-32.4, -32.7, -64.9], "HSE06": [-30.5, -30.6, -63.9]}}, {"nucleus": "⁶⁷Zn of atom 62", "neighbours": "O at 1.90, 1.96, 2.03 and 2.16 Å; nearest metal Zn at 3.04 Å", "from_the_defect_Å": 4.82, "in_the_perfect_film": "O at 1.88, 2.01, 2.03 and 2.15 Å; nearest metal Zn at 3.02 Å", "moved_from_there_Å": 0.1, "spin_in_s,_p_and_d": {"r²SCAN": "0.003 0.002 0.000", "LAK": "0.003 0.002 0.000", "HSE06": "0.003 0.002 0.000"}, "isotropic_coupling_MHz": {"r²SCAN": 14.1, "LAK": 14.1, "HSE06": 11.7}, "principal_values_MHz": {"r²SCAN": [13.6, 13.7, 14.9], "LAK": [13.6, 13.7, 15.0], "HSE06": [11.3, 11.3, 12.4]}}, {"nucleus": "¹¹⁵In of atom 35", "neighbours": "O at 2.14, 2.18, 2.19, 2.22, 2.24 and 2.38 Å; nearest metal Zn at 3.00 Å", "from_the_defect_Å": 4.98, "in_the_perfect_film": "O at 2.07, 2.13, 2.19, 2.19, 2.27 and 2.48 Å; nearest metal Zn at 3.03 Å", "moved_from_there_Å": 0.16, "spin_in_s,_p_and_d": {"r²SCAN": "0.002 0.002 0.001", "LAK": "0.002 0.001 0.001", "HSE06": "0.002 0.002 0.001"}, "isotropic_coupling_MHz": {"r²SCAN": 62.4, "LAK": 51.1, "HSE06": 64.4}, "principal_values_MHz": {"r²SCAN": [59.9, 60.3, 67.2], "LAK": [48.7, 48.9, 55.8], "HSE06": [61.7, 61.9, 69.7]}}, {"nucleus": "¹¹⁵In of atom 37", "neighbours": "O at 2.06, 2.11, 2.13, 2.23 and 2.25 Å; nearest metal In at 3.11 Å", "from_the_defect_Å": 4.75, "in_the_perfect_film": "O at 2.02, 2.11, 2.17, 2.25 and 2.27 Å; nearest metal In at 3.11 Å", "moved_from_there_Å": 0.15, "spin_in_s,_p_and_d": {"r²SCAN": "0.001 0.001 0.001", "LAK": "0.001 0.001 0.001", "HSE06": "0.001 0.001 0.000"}, "isotropic_coupling_MHz": {"r²SCAN": 43.9, "LAK": 36.8, "HSE06": 37.5}, "principal_values_MHz": {"r²SCAN": [42.4, 42.8, 46.4], "LAK": [35.2, 35.6, 39.7], "HSE06": [36.2, 36.4, 39.9]}}], "ESR_pattern's_standard_deviation_mT": {"whole": {"r²SCAN": 637.1, "LAK": 662.3, "HSE06": 662.0}, "without_the_nucleus_that_adds_most": {"r²SCAN": 9.2, "LAK": 7.6, "HSE06": 8.6}}, "run_times": ["r²SCAN single point with spin, and hyperfine couplings, in VASP (173 atoms): 2,049 s on 16 vCPUs (Intel Xeon).", "LAK single point with spin, and hyperfine couplings, in VASP (173 atoms): 3,087 s on 16 vCPUs (Intel Xeon).", "HSE06 single point with spin, and hyperfine couplings, in VASP (173 atoms): 3,310 s on 32 vCPUs (Intel Xeon)."]}